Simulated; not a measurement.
{"formula": "K3CoCl5", "space_group": "I4/mcm", "property": "Bader charges", "method": {"name": "r²SCAN+U+rVV10 (U = 2.3 eV on Co), with Bader's analysis of the density", "program": "our DFT code", "known_error": "In our tests on over 100 crystals, our DFT code's and VASP's mean charges of an element differed by 0.01 e in the median, and by about 0.3 e at most, in perchlorates, where our DFT code's match a calculation with all the electrons."}, "notes": ["Sites are numbered by element in the order of the structure's list, and are given only where an element's atoms differ by 0.05 e or more.", "A Bader charge is not an oxidation state: in a salt it's usually smaller, and in an alloy it also counts how the atoms share the space.", "Our own script averages the atoms' charges, and gives any maximum of the density on a bond between two like atoms of a non-metal or metalloid to those atoms.", "The remaining notes are on the crystal's structure and ground state.", "In our tests on five chlorides and bromides, the gap in r²SCAN with a U was up to 1.5 eV too narrow.", "r²SCAN+U+rVV10 can choose the wrong magnetic order, or give one to a crystal that really has none."], "caution": "The crystal's structure or ground state is in some doubt; see the notes after the results.", "values": {"mean_charges_e": {"K": 0.87, "Co": 1.2, "Cl": -0.76}, "charges_of_unlike_sites_e": {"Cl1": -0.85, "Cl2": -0.74}, "mean_basin_volumes_Å3": {"K": 20.8, "Co": 12.6, "Cl": 32.9}}, "structure": {"cell": {"a": 8.282, "c": 13.976}, "sites": [["K", "4a", 0, 0, 0.25], ["K", "8h", 0.158, 0.658, 0], ["Co", "4b", 0, 0.5, 0.25], ["Cl", "4c", 0, 0, 0], ["Cl", "16l", 0.151, 0.651, 0.3506]], "relaxed_in": "r²SCAN+U+rVV10 (U = 2.3 eV on Co)", "starting_structure": "a calculated one from the Alexandria database"}, "ground_state": {"method": "r²SCAN+U+rVV10", "program": "our DFT code", "energy_above_hull_meV_per_atom": 4, "magnetic_order": "antiferromagnetic", "kind_of_order_is_decided_in_this_method": false}, "notes_on_the_results": {"notes": ["The remaining notes are on the crystal's structure and ground state.", "The magnetic order is undecided, since the lowest states are too close to rank with confidence.", "The gap depends on the order: in r²SCAN+U+rVV10 and on the same k-points, another state, with a net moment of 3.0 μB per formula unit, has a gap that is 0.14 eV narrower."]}, "run_times": {"this_property": ["Our DFT code, r²SCAN+U+rVV10 single point with Bader charges (18 atoms, 75 k-points, spin-polarised): 70 s on 16 vCPUs (Intel Xeon)."]}}